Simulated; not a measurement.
{"step": "Ga• + HCl → Ga–Cl + H", "site": "a dangling bond on Ga, backed by three N", "place": "0.7 Å into the GaN from interface 1, the Ga face, (0001), of GaN under SiO₂", "stack": "SiO₂ on the polar faces of GaN", "series": ["a molecule that passivates one dangling bond and frees an H atom (at H155, a dangling bond on Ga, backed by three N) in a stack of SiO₂ on the polar faces of GaN, by the molecule", "the step X• + HCl → X–Cl + H (X is the site's own atom), at the dangling bonds in a stack of SiO₂ on the polar faces of GaN"], "model": "The clean cell has 266 atoms and is 11.5 × 11.5 Å in the plane. It repeats 12 Å of GaN and 13 Å of amorphous SiO₂, with no vacuum. In the plane the GaN has r²SCAN's lattice constant (a = 3.184 Å). The film is one small, fully bonded network of about 2.3 g/cm³, which stands in for the glass. Interface 1 has 12 Ga–O bonds to the film. Interface 2 has seven N–Si and four N–Ga bonds to the film, with four Ga atoms in the film beside it. Both faces' bonding was chosen by counting electrons, to fill every bond and to offset the crystal's polarisation. The cell has one threefold Ga atom and three threefold O atoms. The cell is one of 48 networks that were annealed by switching bonds under a model of springs, with six H atoms on chosen sorts of site. The learned potential PET-MAD relaxed the lowest, and r²SCAN chose among eight for a low energy, a clean gap, a small field in the channel and a usual density. The cell was aged until 47 anneals and pushes with PET-MAD proposed nothing that r²SCAN put 0.01 eV lower. r²SCAN then relaxed its atoms and its period. A real interface has many local structures, and this is only one.", "method": "Plane-wave PAW DFT in our DFT code, with waves that fade out about a cutoff of 510 eV and end at 561, the one k-point (¼, ¼, ¼) and 0.01 eV of Gaussian smearing. A model of springs sketched routes for this step, with its possible partners and the sides from which they meet. PET-MAD and another learned potential followed those, and proposed 4 routes. The meta-GGA r²SCAN took a single point at each one's top, and relaxed the ends of each, with all atoms free in a fixed lattice. It ran a climbing-image nudged elastic band of five inner images on 2 of them, and the one with about the lowest top is given, with a preference for the named bonds and for low ends. The screened hybrid HSE06 then relaxed that route's ends and band again. The values in the double range-separated hybrid HISS and the long-range corrected hybrid LC-ωPBE are single points on HSE06's structures. The values in r²SCAN+rVV10 and the GGA RPBE are single points on r²SCAN's structures. The periodic images of each stage's fitted dipole are removed by this study's own model of layered dielectrics. Every functional's start, top and end were solved with a search for lower electronic states. This is one step at one site of one model, and another mechanism can be lower. The energies have no vibrations, tunnelling or temperature.", "known_errors": "Against 10 measured activation energies of H₂'s reaction with dangling bonds and of the H's loss, with zero-point terms, HSE06 was 0.35 eV off on average (16% of their size). That missed our marks, but beat predicting no change between like cases. The others' mean misses were: HISS 0.36 eV (17%), r²SCAN 0.39 eV (18%). At the Si and Ge of a channel, its barriers counted from H₂ in the gas were on average 0.33 eV too low (21%), and its energies to free an H atom 0.48 eV too high (18%). Some of the measured barriers count from H₂ dissolved in the oxide, which could move that first error by 0.1 eV (6%) either way. Those are all in Si, SiGe, SiC or SiO₂, and no other material's, passivant's or step's energy was checked. In 162 cases drawn at random, a wider search from another seed found a top over 0.1 eV lower in r²SCAN for 11, by up to 1.05 eV (65% of its barrier). In 124 cases, VASP's r²SCAN barrier on the same structures differed by 0.01 eV on average (0.9%). A site alone was relaxed once from the clean stack's structure, with no search for lower forms. ", "notes": ["In HSE06 and r²SCAN the H that is given off ends bonded to Ga148, and not as a free atom.", "In HSE06 and r²SCAN the program warned that an end may lie above its minimum, which would make the barrier from it too low.", "In HSE06 the path from the end has to climb at least 1.63 eV out of a well past the top, which is more than its barrier. So no rate is given that way.", "In HSE06 the path passes a well of at least 1.63 eV, so it is more than one step, and only one of its tops was climbed.", "In HSE06 the path dips at least 1.63 eV under its start on that side of the top, so the barrier from that dip is higher.", "In r²SCAN the path from the end has to climb at least 1.86 eV out of a well past the top, which is more than its barrier. So no rate is given that way.", "In r²SCAN the path passes a well of at least 1.86 eV, so it is more than one step, and only one of its tops was climbed.", "In r²SCAN the path dips at least 1.42 eV under its start on that side of the top, so the barrier from that dip is higher."], "conventions": "The reaction energy is the end's less the start's. Each is this route's own local minimum, with the reactants or the products side by side, and their lowest form can lie well under it. Atoms keep their numbers in the clean stack, but for added ones and the site's own H, which follow those, and z runs across the layers. Each near atom is given in one periodic image, so a bond may cross the cell's edge. An IAO charge is an atom's charge in our DFT code's intrinsic atomic orbitals.", "bonds_in_HSE06": {"broken": ["Cl267–H268"], "formed": ["Ga141–Cl267", "Ga148–H268"]}, "barrier_eV": {"HSE06": 0.81, "HISS": 0.92, "LC-ωPBE": 1.03, "r²SCAN": 0.79, "r²SCAN+rVV10": 0.77, "RPBE": 0.77}, "reverse_barrier_eV": {"HSE06": 0.29, "HISS": 0.39, "LC-ωPBE": 0.53, "r²SCAN": 0.28, "r²SCAN+rVV10": 0.27, "RPBE": 0.05}, "reaction_energy_eV": {"HSE06": 0.52, "HISS": 0.52, "LC-ωPBE": 0.49, "r²SCAN": 0.51, "r²SCAN+rVV10": 0.5, "RPBE": 0.71}, "eV over the neutral dangling bond alone and HCl in the gas": {"start": {"HSE06": 0.79, "HISS": 0.7, "LC-ωPBE": 0.72, "r²SCAN": 0.47, "r²SCAN+rVV10": 0.14, "RPBE": 1.34}, "top": {"HSE06": 1.6, "HISS": 1.61, "LC-ωPBE": 1.75, "r²SCAN": 1.26, "r²SCAN+rVV10": 0.91, "RPBE": 2.11}, "end": {"HSE06": 1.31, "HISS": 1.22, "LC-ωPBE": 1.21, "r²SCAN": 0.98, "r²SCAN+rVV10": 0.64, "RPBE": 2.06}}, "eV over the neutral passivated site alone and a free H atom": {"start": {"HSE06": -0.12, "HISS": -0.06, "LC-ωPBE": -0.02, "r²SCAN": -0.33, "r²SCAN+rVV10": -0.4, "RPBE": -0.1}, "top": {"HSE06": 0.68, "HISS": 0.86, "LC-ωPBE": 1.01, "r²SCAN": 0.45, "r²SCAN+rVV10": 0.37, "RPBE": 0.67}, "end": {"HSE06": 0.4, "HISS": 0.47, "LC-ωPBE": 0.48, "r²SCAN": 0.18, "r²SCAN+rVV10": 0.1, "RPBE": 0.62}}, "reaction_energy_between_the_separated_parts_eV": {"HSE06": 0.92, "HISS": 0.75, "LC-ωPBE": 0.74, "r²SCAN": 0.8, "r²SCAN+rVV10": 0.54, "RPBE": 1.44}, "agreement_of_the_functionals": {"spread_of_the_barrier": "0.26 eV, or 32% of HSE06's barrier", "all_give_the_reaction_energy_one_sign": true}, "paths": {"HSE06": {"distance_along_it_angstrom": [0.0, 3.8, 6.04, 6.95, 9.42, 12.14, 13.0], "uncorrected_energy_eV": [0.0, -1.23, -1.51, -1.63, -1.23, 0.81, 0.52], "lengths_angstrom": {"Ga141–Cl267": [4.65, 3.0, 3.94, 3.82, 2.41, 2.35, 2.21], "Ga148–H268": [3.94, 2.49, 2.57, 2.59, 2.45, 2.47, 1.86], "Cl267–H268": [1.28, 1.97, 3.95, 3.59, 1.91, 1.33, 1.81]}}, "r²SCAN": {"distance_along_it_angstrom": [0.0, 2.17, 5.1, 7.71, 10.6, 12.92, 13.69], "uncorrected_energy_eV": [0.0, 0.44, -0.83, -1.42, -1.16, 0.79, 0.51], "lengths_angstrom": {"Ga141–Cl267": [4.65, 3.45, 3.47, 3.94, 2.29, 2.35, 2.21], "Ga148–H268": [3.93, 4.06, 2.83, 2.57, 2.43, 2.44, 1.83], "Cl267–H268": [1.29, 1.3, 1.62, 3.93, 1.8, 1.35, 1.89]}}}, "hydrogen's_vibrations_in_r²SCAN": {"moving_atoms_with_all_others_held": ["H268"], "harmonic_modes_per_cm": {"start": [356, 373, 2830], "top": [328, 555, 1757], "end": [566, 724, 1035]}, "note": "The top's unstable mode needs atoms that are held here, so it isn't among these, and the top's zero-point term keeps a mode too many.", "zero_point_energy_to_add_eV": {"barrier": {"H": -0.057, "D": -0.04}, "reverse_barrier": {"H": 0.02, "D": 0.014}, "reaction_energy": {"H": -0.077, "D": -0.054}}}, "electrons_in_HSE06": {"gap of GaN, eV": 3.21, "start": {"iao_charges": {"Cl267": -0.15, "H268": 0.22, "Ga141": 0.6}, "hirshfeld_spins": {"Ga141": 0.51}, "localised orbitals over the valence edge of GaN": [{"eV": 2.22, "spin": "up", "filling": 1.0, "largest_shares": {"Ga141": 0.47, "N123": 0.08, "N125": 0.08}}, {"eV": 4.36, "spin": "down", "filling": 0.0, "largest_shares": {"Ga141": 0.23, "N123": 0.04, "N125": 0.04, "N126": 0.04}}]}, "top": {"iao_charges": {"Cl267": 0.1, "H268": 0.2, "Ga141": 0.83}, "hirshfeld_spins": {"Ga148": 0.24, "Ga136": 0.11, "N122": 0.1, "H268": 0.06}, "localised orbitals over the valence edge of GaN": [{"eV": 3.07, "spin": "up", "filling": 1.0, "largest_shares": {"Ga148": 0.2, "N122": 0.11, "H268": 0.11, "Ga136": 0.1}}]}, "end": {"iao_charges": {"Cl267": -0.08, "H268": 0.04, "Ga141": 0.81}, "hirshfeld_spins": {"H268": 0.28, "Cl267": 0.25, "Ga148": 0.17, "N122": 0.09}, "localised orbitals over the valence edge of GaN": [{"eV": 1.06, "spin": "up", "filling": 1.0, "largest_shares": {"H268": 0.33, "Cl267": 0.28, "N122": 0.1, "Ga148": 0.07}}, {"eV": 3.33, "spin": "down", "filling": 0.0, "largest_shares": {"H268": 0.32, "Cl267": 0.18, "Ga148": 0.11, "N122": 0.09}}]}}, "ends_in_HSE06": {"start": [{"atom": "Cl267", "bonds_angstrom": {"H268": 1.282}}, {"atom": "H268", "bonds_angstrom": {"Cl267": 1.282}}, {"atom": "Ga141", "bonds_angstrom": {"N125": 1.954, "N123": 1.977, "N126": 2.0}, "bond_angles_degrees": [104.8, 105.4, 106.6]}], "end": [{"atom": "Cl267", "bonds_angstrom": {"Ga141": 2.213}}, {"atom": "H268", "bonds_angstrom": {"Ga148": 1.859}}, {"atom": "Ga141", "bonds_angstrom": {"N125": 1.901, "N123": 1.906, "N126": 1.928, "Cl267": 2.213}, "bond_angles_degrees": [97.3, 108.6, 111.4, 111.5, 112.1, 115.3]}]}, "near_atoms_in_HSE06_angstrom": {"start": {"H268": [-0.22, 0.95, 1.38], "Cl267": [-0.42, 1.02, 2.64], "O152": [-1.84, 0.45, -0.54], "H156": [1.74, -1.71, -0.3], "Ga148": [-1.36, -0.71, -2.01], "Ga141": [0.91, 1.46, -1.8], "O259": [2.0, -0.22, 1.57], "O226": [0.01, -2.08, 2.04], "O242": [-2.34, -1.28, 1.4], "Ga138": [1.73, -1.56, -1.82], "N123": [-0.77, 0.97, -2.73], "Si201": [-2.92, -0.01, 0.61], "N122": [-0.09, -2.12, -2.41], "N125": [2.24, 0.21, -2.48], "Ga149": [-2.12, 2.06, -1.94], "O260": [-3.04, 1.31, 1.52], "Si197": [2.99, 1.08, 1.48], "O219": [2.08, 2.42, 1.28], "O154": [0.47, 4.18, 0.08], "Ga143": [3.94, 0.73, -1.66], "N126": [1.39, 3.27, -2.51], "Ga142": [0.11, 4.49, -1.67], "O223": [0.58, 4.02, 2.74], "Ga110": [2.23, 0.23, -4.42], "O218": [-0.41, 2.75, 4.88], "N96": [0.94, 1.5, -5.16], "Ga111": [1.35, 3.26, -4.46]}, "top, those over 0.1 Å from the start": {"H268": [0.0, 0.0, 0.0], "Cl267": [0.37, 1.27, 0.16], "O152": [-2.13, 0.63, -0.61], "H156": [1.79, -1.54, -0.33], "Ga148": [-1.36, -0.8, -1.89], "Ga141": [0.88, 1.46, -2.13], "O259": [2.02, -0.06, 1.89], "O226": [-0.02, -1.88, 2.03], "O242": [-2.37, -1.22, 1.32], "Si201": [-3.02, 0.09, 0.63], "N122": [-0.01, -2.12, -2.54], "O260": [-2.93, 1.31, 1.69], "Si197": [3.07, 1.17, 1.62], "O219": [2.31, 2.6, 1.52], "O154": [0.65, 4.1, 0.02], "O223": [0.48, 4.04, 2.67], "O218": [-0.45, 2.63, 4.7]}, "end, those over 0.1 Å from the start": {"H268": [-0.23, -0.44, -0.45], "Cl267": [0.37, 1.18, 0.1], "O152": [-2.2, 0.66, -0.65], "Ga148": [-1.34, -0.72, -1.91], "Ga141": [0.87, 1.45, -2.03], "O259": [2.05, -0.07, 1.91], "O226": [0.0, -1.88, 2.03], "O242": [-2.34, -1.21, 1.27], "Si201": [-3.03, 0.1, 0.62], "O260": [-2.92, 1.31, 1.69], "Si197": [3.08, 1.17, 1.6], "O219": [2.33, 2.6, 1.47], "O154": [0.68, 4.22, 0.02], "O223": [0.52, 4.04, 2.66], "O218": [-0.43, 2.62, 4.69]}}, "other_routes_in_r²SCAN": ["Its top lies 0.50 eV under the given one's, and in it Cl267–H268 doesn't change as named."], "run_times": ["r²SCAN relaxation in our DFT code (266 atoms): 59 s on 16 vCPUs (AMD EPYC).", "r²SCAN single point with a search for lower states in our DFT code, 5 runs (265 to 267 atoms): 203 to 1,246 s each on 16 vCPUs (AMD EPYC, Intel Xeon).", "sketches of the reaction's routes from a model of springs: 5 s on 2 vCPUs (AMD EPYC).", "searches for saddles and their ends with a learned potential, and not DFT (267 atoms): 73 s on one shared H100.", "r²SCAN single point in our DFT code, 4 runs (267 atoms): 153 to 308 s each on 16 vCPUs (Intel Xeon).", "r²SCAN relaxation of a reaction's end in our DFT code, 10 runs (265 to 267 atoms): 240 to 1,389 s each on 16 vCPUs (AMD EPYC, Intel Xeon).", "search of the reaction's routes with the learned potential PET-MAD (267 atoms): 858 s on 16 vCPUs (Intel Xeon).", "r²SCAN elastic band in our DFT code, 2 runs (267 atoms): 2,892 to 3,185 s each on 32 vCPUs (AMD EPYC, AMD EPYC 9755).", "r²SCAN relaxation of a reaction's end in our DFT code, 2 runs (267 atoms): 14 s each on one H100.", "r²SCAN single point with a search for lower states in our DFT code (267 atoms): 16 s on one H100.", "HSE06 relaxation in our DFT code (266 atoms): 371 s on 16 vCPUs (AMD EPYC).", "HSE06 single point with a search for lower states in our DFT code, 2 runs (265 to 266 atoms): 35 to 41 s each on one H200.", "HSE06 relaxation of a reaction's end in our DFT code, 3 runs (266 to 267 atoms): 22 to 27 s each on one H100.", "HSE06 elastic band in our DFT code (267 atoms): 782 s on one H100.", "HSE06 single point with a search for lower states in our DFT code, 3 runs (267 atoms): 44 to 47 s each on one H100.", "HSE06 relaxation of a reaction's end in our DFT code (265 atoms): 21 s on one H200.", "HSE06 single point with a search for lower states in our DFT code (266 atoms): 993 s on 32 vCPUs (Intel Xeon).", "HISS single point with a search for lower states in our DFT code, 3 runs (267 atoms): 60 to 64 s each on one H100.", "HISS single point with a search for lower states in our DFT code, 2 runs (265 to 266 atoms): 59 to 93 s each on one H200.", "HISS single point with a search for lower states in our DFT code (266 atoms): 960 s on 32 vCPUs (AMD EPYC).", "RPBE single point with a search for lower states in our DFT code, 6 runs (265 to 267 atoms): 164 to 1,257 s each on 16 vCPUs (AMD EPYC, Intel Xeon).", "r²SCAN+rVV10 single point with a search for lower states in our DFT code, 6 runs (265 to 267 atoms): 204 to 822 s each on 16 vCPUs (AMD EPYC, Intel Xeon).", "LC-ωPBE single point with a search for lower states in our DFT code, 3 runs (267 atoms): 90 to 120 s each on one H100.", "LC-ωPBE single point with a search for lower states in our DFT code, 2 runs (265 to 266 atoms): 81 to 87 s each on one H200.", "LC-ωPBE single point with a search for lower states in our DFT code (266 atoms): 4,935 s on 32 vCPUs (Intel Xeon).", "r²SCAN displacements of hydrogen in our DFT code, 3 runs (267 atoms): 445 to 1,313 s each on 16 vCPUs (AMD EPYC, Intel Xeon)."]}